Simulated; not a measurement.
{"material": "amorphous Zr₀.₈Si₀.₂O₁.₇₁N₀.₁₉ on GaN", "family": "amorphous insulators on GaN and silicon carbide", "design": {"channel": "GaN", "host": "Zr", "guest": "Si", "share": 0.2, "nitrogen": 0.1}, "what": "one periodic stack of amorphous Zr₀.₈Si₀.₂O₁.₇₁N₀.₁₉ and GaN(0001), with two interfaces", "formula": "Ga120Zr30H18N128O73Si8", "method": "Quenched from the melt with the learned potential PET-MAD, and partly relaxed in r²SCAN with the channel's inner planes held. The barriers use this stack's line-up, HSE06 edges for the channel, and dielectric-dependent PBE0 edges for the vibrating glass. The channel is two mirrored halves, whose backs are capped with hydrogen and face each other across a gap.", "check_against_measurements": {"summary": "Barriers for holes were compared with 18 photoemission values from three groups, mostly of simple oxides on GaN. A change of insulator within one group's values was 0.63 eV off, against 1.03 eV for predicting no change, but among the metal oxides alone it was hardly better than predicting no change. Barriers for electrons failed the same check (1.6 eV off, no better than no change), and oxynitrides, the interface's own dipole and the other properties are unchecked.", "properties": {"barrier for holes": {"bar": "missed, with an error in a change of 0.63 eV, where 0.5 was allowed and predicting no change gives 1.03", "least_change_taken_as_resolved": "0.65 eV"}}, "failed": {"barrier for electrons": "an error in a change of 1.63 eV, against a bar of 0.50 and 1.60 for predicting no change"}}, "caveats": ["The hybrid's gaps of these glasses can miss those of real films by about 2 eV either way. Silica's is 9.9 eV against a measured 8.9 (Afanas'ev and Stesmans, 2000), and MgO's barriers on GaN are 2.3 eV for holes and 0.1 for electrons, against a measured 1.2 and 2.8 (Supardan and colleagues, 2019)."], "caution": "Some of these results are doubtful; see the notes after them.", "against_photoemission": "This very pair wasn't compared. In the check's ZrO₂ on GaN, the insulator's conduction edge over the channel's valence edge is 0.32 eV below one group's measured value, and the barrier for holes is 0.75 eV above one group's measured value. Nitrogen moves the valence edge, and this design may miss by another amount.", "quench_ps": 13.8, "barriers_ev": {"electrons": 1.409, "holes": 0.625}, "r2scan_gap_at_one_k_point_ev": 2.255, "largest_force_left_ev_angstrom": 0.816, "structure_from_learned_potential": {"lattice_angstrom": [[9.567, 5.524, 0.0], [-9.567, 5.524, 0.0], [0.0, 0.0, 45.803]], "sites_fractional": [["Ga", 0.9982, 0.5016, 0.6135], ["Ga", 0.1673, 0.8381, 0.6086], ["Ga", 0.0032, 0.0054, 0.6135], ["Ga", 0.1672, 0.3364, 0.6099], ["Ga", 0.3296, 0.6644, 0.611], ["Ga", 0.3371, 0.1694, 0.6106], ["Ga", 0.4955, 0.5029, 0.6156], ["Ga", 0.6687, 0.8357, 0.6141], ["Ga", 0.4973, 0.9976, 0.6103], ["Ga", 0.667, 0.3345, 0.6127], ["Ga", 0.834, 0.6671, 0.612], ["Ga", 0.8313, 0.1673, 0.6126], ["N", 0.1638, 0.6671, 0.5978], ["N", 0.3356, 0.0035, 0.5966], ["N", 0.1675, 0.1685, 0.5972], ["N", 0.3345, 0.5019, 0.5978], ["N", 0.5006, 0.831, 0.5988], ["N", 0.5022, 0.3411, 0.5994], ["N", 0.6648, 0.6664, 0.6], ["N", 0.8345, 0.0011, 0.5991], ["N", 0.6649, 0.1654, 0.5978], ["N", 0.8328, 0.5013, 0.5985], ["N", 0.9975, 0.8363, 0.5982], ["N", 0.9982, 0.3346, 0.599], ["Ga", 0.1658, 0.6658, 0.5554], ["Ga", 0.3342, 0.0011, 0.5547], ["Ga", 0.1663, 0.1661, 0.5554], ["Ga", 0.3346, 0.5002, 0.5555], ["Ga", 0.5008, 0.8329, 0.5559], ["Ga", 0.5009, 0.3354, 0.5564], ["Ga", 0.6658, 0.6662, 0.5568], ["Ga", 0.8336, 0.9999, 0.5564], ["Ga", 0.6668, 0.1668, 0.5557], ["Ga", 0.8333, 0.5001, 0.556], ["Ga", 0.9988, 0.834, 0.5556], ["Ga", 0.9993, 0.3334, 0.556], ["N", 0.0, 0.5, 0.5419], ["N", 0.1667, 0.8333, 0.5419], ["N", 0.0, 0.0, 0.5419], ["N", 0.1667, 0.3333, 0.5419], ["N", 0.3333, 0.6667, 0.5419], ["N", 0.3333, 0.1667, 0.5419], ["N", 0.5, 0.5, 0.5419], ["N", 0.6667, 0.8333, 0.5419], ["N", 0.5, 0.0, 0.5419], ["N", 0.6667, 0.3333, 0.5419], ["N", 0.8333, 0.6667, 0.5419], ["N", 0.8333, 0.1667, 0.5419], ["Ga", 0.0, 0.5, 0.4992], ["Ga", 0.1667, 0.8333, 0.4992], ["Ga", 0.0, 0.0, 0.4992], ["Ga", 0.1667, 0.3333, 0.4992], ["Ga", 0.3333, 0.6667, 0.4992], ["Ga", 0.3333, 0.1667, 0.4992], ["Ga", 0.5, 0.5, 0.4992], ["Ga", 0.6667, 0.8333, 0.4992], ["Ga", 0.5, 0.0, 0.4992], ["Ga", 0.6667, 0.3333, 0.4992], ["Ga", 0.8333, 0.6667, 0.4992], ["Ga", 0.8333, 0.1667, 0.4992], ["N", 0.1667, 0.6667, 0.4852], ["N", 0.3333, 1.0, 0.4852], ["N", 0.1667, 0.1667, 0.4852], ["N", 0.3333, 0.5, 0.4852], ["N", 0.5, 0.8333, 0.4852], ["N", 0.5, 0.3333, 0.4852], ["N", 0.6667, 0.6667, 0.4852], ["N", 0.8333, 1.0, 0.4852], ["N", 0.6667, 0.1667, 0.4852], ["N", 0.8333, 0.5, 0.4852], ["N", 0.0, 0.8333, 0.4852], ["N", 1.0, 0.3333, 0.4852], ["Ga", 0.1667, 0.6667, 0.4425], ["Ga", 0.3333, 1.0, 0.4425], ["Ga", 0.1667, 0.1667, 0.4425], ["Ga", 0.3333, 0.5, 0.4425], ["Ga", 0.5, 0.8333, 0.4425], ["Ga", 0.5, 0.3333, 0.4425], ["Ga", 0.6667, 0.6667, 0.4425], ["Ga", 0.8333, 1.0, 0.4425], ["Ga", 0.6667, 0.1667, 0.4425], ["Ga", 0.8333, 0.5, 0.4425], ["Ga", 0.0, 0.8333, 0.4425], ["Ga", 1.0, 0.3333, 0.4425], ["N", 0.0, 0.5, 0.4285], ["N", 0.1667, 0.8333, 0.4285], ["N", 0.0, 0.0, 0.4285], ["N", 0.1667, 0.3333, 0.4285], ["N", 0.3333, 0.6667, 0.4285], ["N", 0.3333, 0.1667, 0.4285], ["N", 0.5, 0.5, 0.4285], ["N", 0.6667, 0.8333, 0.4285], ["N", 0.5, 0.0, 0.4285], ["N", 0.6667, 0.3333, 0.4285], ["N", 0.8333, 0.6667, 0.4285], ["N", 0.8333, 0.1667, 0.4285], ["Ga", 0.0, 0.5, 0.3858], ["Ga", 0.1667, 0.8333, 0.3858], ["Ga", 0.0, 0.0, 0.3858], ["Ga", 0.1667, 0.3333, 0.3858], ["Ga", 0.3333, 0.6667, 0.3858], ["Ga", 0.3333, 0.1667, 0.3858], ["Ga", 0.5, 0.5, 0.3858], ["Ga", 0.6667, 0.8333, 0.3858], ["Ga", 0.5, 0.0, 0.3858], ["Ga", 0.6667, 0.3333, 0.3858], ["Ga", 0.8333, 0.6667, 0.3858], ["Ga", 0.8333, 0.1667, 0.3858], ["N", 0.1667, 0.6667, 0.3718], ["N", 0.3333, 1.0, 0.3718], ["N", 0.1667, 0.1667, 0.3718], ["N", 0.3333, 0.5, 0.3718], ["N", 0.5, 0.8333, 0.3718], ["N", 0.5, 0.3333, 0.3718], ["N", 0.6667, 0.6667, 0.3718], ["N", 0.8333, 1.0, 0.3718], ["N", 0.6667, 0.1667, 0.3718], ["N", 0.8333, 0.5, 0.3718], ["N", 0.0, 0.8333, 0.3718], ["N", 1.0, 0.3333, 0.3718], ["H", 0.3333, 1.0, 0.3495], ["H", 0.1667, 0.1667, 0.3495], ["H", 0.3333, 0.5, 0.3495], ["H", 0.5, 0.8333, 0.3495], ["H", 0.6667, 0.6667, 0.3495], ["H", 0.6667, 0.1667, 0.3495], ["H", 0.8333, 0.5, 0.3495], ["H", 0.0, 0.8333, 0.3495], ["H", 1.0, 0.3333, 0.3495], ["Ga", 0.0031, 0.4995, 0.9988], ["Ga", 0.1658, 0.8373, 0.0008], ["Ga", 0.9945, 0.0004, 0.9984], ["Ga", 0.1729, 0.3331, 0.0012], ["Ga", 0.3323, 0.6665, 0.9993], ["Ga", 0.333, 0.1663, 0.0007], ["Ga", 0.5007, 0.502, 0.0006], ["Ga", 0.661, 0.8297, 0.0015], ["Ga", 0.4982, 0.9991, 0.0005], ["Ga", 0.6655, 0.3346, 0.0007], ["Ga", 0.8348, 0.6686, 0.0013], ["Ga", 0.8405, 0.1728, 0.9999], ["N", 0.1672, 0.6701, 0.0128], ["N", 0.3328, 0.0019, 0.0151], ["N", 0.1633, 0.161, 0.0134], ["N", 0.335, 0.5018, 0.0149], ["N", 0.4961, 0.8333, 0.0147], ["N", 0.4966, 0.3335, 0.014], ["N", 0.6677, 0.6649, 0.0147], ["N", 0.83, 0.9994, 0.0131], ["N", 0.6692, 0.1672, 0.0128], ["N", 0.8368, 0.5017, 0.0142], ["N", 0.9994, 0.8382, 0.0138], ["N", 0.0062, 0.336, 0.0147], ["Ga", 0.1669, 0.6668, 0.0561], ["Ga", 0.3334, 0.0003, 0.0571], ["Ga", 0.166, 0.1654, 0.0566], ["Ga", 0.3337, 0.5006, 0.057], ["Ga", 0.4989, 0.8331, 0.0569], ["Ga", 0.4995, 0.3336, 0.0568], ["Ga", 0.6668, 0.666, 0.0571], ["Ga", 0.8332, 0.0001, 0.0564], ["Ga", 0.6672, 0.1666, 0.0562], ["Ga", 0.8345, 0.5004, 0.0566], ["Ga", 0.0001, 0.8345, 0.0567], ["Ga", 0.001, 0.3341, 0.0568], ["N", 0.0, 0.5, 0.0707], ["N", 0.1667, 0.8333, 0.0707], ["N", 0.0, 0.0, 0.0707], ["N", 0.1667, 0.3333, 0.0707], ["N", 0.3333, 0.6667, 0.0707], ["N", 0.3333, 0.1667, 0.0707], ["N", 0.5, 0.5, 0.0707], ["N", 0.6667, 0.8333, 0.0707], ["N", 0.5, 0.0, 0.0707], ["N", 0.6667, 0.3333, 0.0707], ["N", 0.8333, 0.6667, 0.0707], ["N", 0.8333, 0.1667, 0.0707], ["Ga", 0.0, 0.5, 0.1134], ["Ga", 0.1667, 0.8333, 0.1134], ["Ga", 0.0, 0.0, 0.1134], ["Ga", 0.1667, 0.3333, 0.1134], ["Ga", 0.3333, 0.6667, 0.1134], ["Ga", 0.3333, 0.1667, 0.1134], ["Ga", 0.5, 0.5, 0.1134], ["Ga", 0.6667, 0.8333, 0.1134], ["Ga", 0.5, 0.0, 0.1134], ["Ga", 0.6667, 0.3333, 0.1134], ["Ga", 0.8333, 0.6667, 0.1134], ["Ga", 0.8333, 0.1667, 0.1134], ["N", 0.1667, 0.6667, 0.1274], ["N", 0.3333, 1.0, 0.1274], ["N", 0.1667, 0.1667, 0.1274], ["N", 0.3333, 0.5, 0.1274], ["N", 0.5, 0.8333, 0.1274], ["N", 0.5, 0.3333, 0.1274], ["N", 0.6667, 0.6667, 0.1274], ["N", 0.8333, 1.0, 0.1274], ["N", 0.6667, 0.1667, 0.1274], ["N", 0.8333, 0.5, 0.1274], ["N", 0.0, 0.8333, 0.1274], ["N", 1.0, 0.3333, 0.1274], ["Ga", 0.1667, 0.6667, 0.1701], ["Ga", 0.3333, 1.0, 0.1701], ["Ga", 0.1667, 0.1667, 0.1701], ["Ga", 0.3333, 0.5, 0.1701], ["Ga", 0.5, 0.8333, 0.1701], ["Ga", 0.5, 0.3333, 0.1701], ["Ga", 0.6667, 0.6667, 0.1701], ["Ga", 0.8333, 1.0, 0.1701], ["Ga", 0.6667, 0.1667, 0.1701], ["Ga", 0.8333, 0.5, 0.1701], ["Ga", 0.0, 0.8333, 0.1701], ["Ga", 1.0, 0.3333, 0.1701], ["N", 0.0, 0.5, 0.1841], ["N", 0.1667, 0.8333, 0.1841], ["N", 0.0, 0.0, 0.1841], ["N", 0.1667, 0.3333, 0.1841], ["N", 0.3333, 0.6667, 0.1841], ["N", 0.3333, 0.1667, 0.1841], ["N", 0.5, 0.5, 0.1841], ["N", 0.6667, 0.8333, 0.1841], ["N", 0.5, 0.0, 0.1841], ["N", 0.6667, 0.3333, 0.1841], ["N", 0.8333, 0.6667, 0.1841], ["N", 0.8333, 0.1667, 0.1841], ["Ga", 0.0, 0.5, 0.2268], ["Ga", 0.1667, 0.8333, 0.2268], ["Ga", 0.0, 0.0, 0.2268], ["Ga", 0.1667, 0.3333, 0.2268], ["Ga", 0.3333, 0.6667, 0.2268], ["Ga", 0.3333, 0.1667, 0.2268], ["Ga", 0.5, 0.5, 0.2268], ["Ga", 0.6667, 0.8333, 0.2268], ["Ga", 0.5, 0.0, 0.2268], ["Ga", 0.6667, 0.3333, 0.2268], ["Ga", 0.8333, 0.6667, 0.2268], ["Ga", 0.8333, 0.1667, 0.2268], ["N", 0.1667, 0.6667, 0.2408], ["N", 0.3333, 1.0, 0.2408], ["N", 0.1667, 0.1667, 0.2408], ["N", 0.3333, 0.5, 0.2408], ["N", 0.5, 0.8333, 0.2408], ["N", 0.5, 0.3333, 0.2408], ["N", 0.6667, 0.6667, 0.2408], ["N", 0.8333, 1.0, 0.2408], ["N", 0.6667, 0.1667, 0.2408], ["N", 0.8333, 0.5, 0.2408], ["N", 0.0, 0.8333, 0.2408], ["N", 1.0, 0.3333, 0.2408], ["H", 0.3333, 1.0, 0.2631], ["H", 0.1667, 0.1667, 0.2631], ["H", 0.3333, 0.5, 0.2631], ["H", 0.5, 0.8333, 0.2631], ["H", 0.6667, 0.6667, 0.2631], ["H", 0.6667, 0.1667, 0.2631], ["H", 0.8333, 0.5, 0.2631], ["H", 0.0, 0.8333, 0.2631], ["H", 1.0, 0.3333, 0.2631], ["O", 0.9715, 0.1021, 0.7163], ["O", 0.4916, 0.5373, 0.6572], ["O", 0.0699, 0.9314, 0.8884], ["Zr", 0.9117, 0.7058, 0.79], ["O", 0.0347, 0.4432, 0.8412], ["Zr", 0.8438, 0.3611, 0.812], ["O", 0.2448, 0.9969, 0.8333], ["O", 0.8653, 0.6857, 0.9608], ["Si", 0.3318, 0.0034, 0.9479], ["O", 0.044, 0.4199, 0.8956], ["O", 0.1725, 0.8858, 0.9604], ["O", 0.9766, 0.67, 0.9092], ["Zr", 0.5341, 0.6436, 0.8262], ["O", 0.8191, 0.7979, 0.9058], ["Si", 0.0105, 0.5172, 0.6868], ["O", 0.3333, 0.7881, 0.8022], ["Si", 0.0583, 0.2371, 0.8093], ["O", 0.0001, 0.1863, 0.9119], ["Zr", 0.6584, 0.8478, 0.8919], ["O", 0.0682, 0.855, 0.7706], ["Zr", 0.6114, 0.0818, 0.8545], ["O", 0.8149, 0.5701, 0.856], ["N", 0.8904, 0.1931, 0.8141], ["O", 0.8717, 0.4408, 0.7071], ["O", 0.1763, 0.8565, 0.6486], ["O", 0.4552, 0.9871, 0.9617], ["O", 0.1632, 0.3622, 0.7878], ["Zr", 0.3716, 0.11, 0.728], ["O", 0.3823, 0.4832, 0.7292], ["O", 0.5923, 0.8573, 0.8149], ["N", 0.0012, 0.4836, 0.9577], ["O", 0.7218, 0.3047, 0.771], ["O", 0.3014, 0.647, 0.6509], ["O", 0.7971, 0.033, 0.8605], ["Zr", 0.3269, 0.3661, 0.7669], ["Zr", 0.1648, 0.6353, 0.8228], ["Zr", 0.9423, 0.2403, 0.866], ["O", 0.3755, 0.7059, 0.7018], ["O", 0.7475, 0.9941, 0.9227], ["O", 0.4942, 0.3187, 0.752], ["Si", 0.1932, 0.189, 0.6609], ["O", 0.3198, 0.9891, 0.9134], ["Zr", 0.5251, 0.2306, 0.7926], ["O", 0.9029, 0.1952, 0.961], ["O", 0.486, 0.5467, 0.7854], ["O", 0.3605, 0.0468, 0.7676], ["Zr", 0.6306, 0.3829, 0.8699], ["Zr", 0.6224, 0.6265, 0.7502], ["O", 0.5109, 0.6819, 0.9132], ["Zr", 0.1855, 0.0248, 0.7954], ["O", 0.3933, 0.9515, 0.7078], ["Zr", 0.8128, 0.938, 0.8184], ["O", 0.8045, 0.1424, 0.6526], ["N", 0.9825, 0.5696, 0.799], ["Zr", 0.8949, 0.771, 0.8662], ["Si", 0.4885, 0.6615, 0.9478], ["O", 0.4735, 0.9732, 0.6511], ["N", 0.5447, 0.0691, 0.8123], ["Zr", 0.835, 0.499, 0.9423], ["Zr", 0.3077, 0.5034, 0.6876], ["O", 0.5663, 0.2224, 0.7093], ["Zr", 0.833, 0.0114, 0.6816], ["Zr", 0.7103, 0.3964, 0.7327], ["O", 0.2036, 0.3213, 0.9615], ["Zr", 0.6254, 0.141, 0.6742], ["O", 0.623, 0.7524, 0.7195], ["Zr", 0.0945, 0.3865, 0.9365], ["N", 0.036, 0.0356, 0.6555], ["O", 0.8439, 0.6823, 0.6533], ["O", 0.2847, 0.2241, 0.888], ["O", 0.9522, 0.853, 0.8246], ["O", 0.5257, 0.9054, 0.8757], ["O", 0.6911, 0.8385, 0.6549], ["O", 0.2294, 0.2428, 0.6958], ["O", 0.0351, 0.084, 0.7995], ["O", 0.7749, 0.4186, 0.903], ["O", 0.541, 0.918, 0.7644], ["Si", 0.8968, 0.0811, 0.9374], ["O", 0.4975, 0.4668, 0.8504], ["O", 0.3257, 0.177, 0.6505], ["O", 0.7717, 0.5754, 0.7592], ["O", 0.8606, 0.8377, 0.6965], ["O", 0.1961, 0.333, 0.65], ["O", 0.0893, 0.6919, 0.6924], ["O", 0.4884, 0.5141, 0.9589], ["O", 0.5344, 0.4101, 0.9056], ["O", 0.1188, 0.4642, 0.6964], ["O", 0.9644, 0.9939, 0.9551], ["O", 0.3424, 0.2425, 0.8], ["Zr", 0.3081, 0.4077, 0.8676], ["O", 0.2816, 0.434, 0.9102], ["Zr", 0.3761, 0.336, 0.9311], ["Zr", 0.021, 0.8391, 0.6771], ["N", 0.6904, 0.0385, 0.7035], ["O", 0.6529, 0.5327, 0.7114], ["O", 0.6208, 0.7882, 0.9635], ["O", 0.6536, 0.3664, 0.8219], ["O", 0.3433, 0.1564, 0.958], ["Zr", 0.96, 0.5248, 0.8767], ["Si", 0.1195, 0.1174, 0.7185], ["Si", 0.4934, 0.9106, 0.7979], ["O", 0.3376, 0.6384, 0.9593], ["O", 0.6634, 0.3634, 0.9621], ["O", 0.1061, 0.7062, 0.8558], ["O", 0.7442, 0.7698, 0.7859], ["N", 0.7874, 0.2908, 0.8591], ["N", 0.7114, 0.7696, 0.8512], ["Zr", 0.6793, 0.6664, 0.679], ["O", 0.9795, 0.4923, 0.6526], ["O", 0.3399, 0.5802, 0.8418], ["Zr", 0.2742, 0.0479, 0.8756], ["O", 0.1307, 0.2675, 0.8435], ["Zr", 0.3006, 0.8034, 0.6739], ["Zr", 0.99, 0.8369, 0.9299], ["Zr", 0.5339, 0.8785, 0.7233], ["O", 0.2068, 0.1618, 0.7487], ["O", 0.497, 0.1699, 0.8688], ["O", 0.1553, 0.9935, 0.7085], ["O", 0.6612, 0.3046, 0.6514]]}, "structure_after_r2scan": {"lattice_angstrom": [[9.567, 5.524, 0.0], [-9.567, 5.524, 0.0], [0.0, 0.0, 45.803]], "sites_fractional": [["Ga", 0.9975, 0.5007, 0.6131], ["Ga", 0.1662, 0.8366, 0.609], ["Ga", 0.0015, 0.003, 0.6136], ["Ga", 0.1666, 0.3349, 0.6094], ["Ga", 0.3288, 0.6632, 0.6107], ["Ga", 0.3365, 0.1681, 0.6105], ["Ga", 0.4957, 0.5016, 0.616], ["Ga", 0.6684, 0.8339, 0.6148], ["Ga", 0.4965, 0.996, 0.6109], ["Ga", 0.666, 0.3324, 0.613], ["Ga", 0.8322, 0.6648, 0.6129], ["Ga", 0.8307, 0.1661, 0.6134], ["N", 0.1631, 0.6665, 0.5976], ["N", 0.3348, 0.0018, 0.5969], ["N", 0.1664, 0.1665, 0.5971], ["N", 0.3348, 0.5008, 0.5979], ["N", 0.5007, 0.8301, 0.5991], ["N", 0.5015, 0.3397, 0.5994], ["N", 0.6642, 0.6653, 0.6003], ["N", 0.8332, 0.9998, 0.5994], ["N", 0.6645, 0.1635, 0.5982], ["N", 0.8314, 0.4999, 0.5986], ["N", 0.996, 0.8338, 0.5985], ["N", 0.9973, 0.3333, 0.599], ["Ga", 0.1657, 0.6659, 0.5554], ["Ga", 0.3342, 0.0008, 0.5549], ["Ga", 0.1661, 0.1659, 0.5553], ["Ga", 0.3348, 0.5002, 0.5556], ["Ga", 0.5011, 0.833, 0.5562], ["Ga", 0.5009, 0.3355, 0.5566], ["Ga", 0.6658, 0.6662, 0.557], ["Ga", 0.8333, 0.9999, 0.5567], ["Ga", 0.6668, 0.1666, 0.556], ["Ga", 0.833, 0.5001, 0.5562], ["Ga", 0.9985, 0.8336, 0.5559], ["Ga", 0.9989, 0.3331, 0.5561], ["N", 0.0, 0.5, 0.5419], ["N", 0.1667, 0.8333, 0.5419], ["N", 0.0, 0.0, 0.5419], ["N", 0.1667, 0.3333, 0.5419], ["N", 0.3333, 0.6667, 0.5419], ["N", 0.3333, 0.1667, 0.5419], ["N", 0.5, 0.5, 0.5419], ["N", 0.6667, 0.8333, 0.5419], ["N", 0.5, 0.0, 0.5419], ["N", 0.6667, 0.3333, 0.5419], ["N", 0.8333, 0.6667, 0.5419], ["N", 0.8333, 0.1667, 0.5419], ["Ga", 0.0, 0.5, 0.4992], ["Ga", 0.1667, 0.8333, 0.4992], ["Ga", 0.0, 0.0, 0.4992], ["Ga", 0.1667, 0.3333, 0.4992], ["Ga", 0.3333, 0.6667, 0.4992], ["Ga", 0.3333, 0.1667, 0.4992], ["Ga", 0.5, 0.5, 0.4992], ["Ga", 0.6667, 0.8333, 0.4992], ["Ga", 0.5, 0.0, 0.4992], ["Ga", 0.6667, 0.3333, 0.4992], ["Ga", 0.8333, 0.6667, 0.4992], ["Ga", 0.8333, 0.1667, 0.4992], ["N", 0.1667, 0.6667, 0.4852], ["N", 0.3333, 1.0, 0.4852], ["N", 0.1667, 0.1667, 0.4852], ["N", 0.3333, 0.5, 0.4852], ["N", 0.5, 0.8333, 0.4852], ["N", 0.5, 0.3333, 0.4852], ["N", 0.6667, 0.6667, 0.4852], ["N", 0.8333, 1.0, 0.4852], ["N", 0.6667, 0.1667, 0.4852], ["N", 0.8333, 0.5, 0.4852], ["N", 0.0, 0.8333, 0.4852], ["N", 1.0, 0.3333, 0.4852], ["Ga", 0.1667, 0.6667, 0.4425], ["Ga", 0.3333, 1.0, 0.4425], ["Ga", 0.1667, 0.1667, 0.4425], ["Ga", 0.3333, 0.5, 0.4425], ["Ga", 0.5, 0.8333, 0.4425], ["Ga", 0.5, 0.3333, 0.4425], ["Ga", 0.6667, 0.6667, 0.4425], ["Ga", 0.8333, 1.0, 0.4425], ["Ga", 0.6667, 0.1667, 0.4425], ["Ga", 0.8333, 0.5, 0.4425], ["Ga", 0.0, 0.8333, 0.4425], ["Ga", 1.0, 0.3333, 0.4425], ["N", 0.0, 0.5, 0.4285], ["N", 0.1667, 0.8333, 0.4285], ["N", 0.0, 0.0, 0.4285], ["N", 0.1667, 0.3333, 0.4285], ["N", 0.3333, 0.6667, 0.4285], ["N", 0.3333, 0.1667, 0.4285], ["N", 0.5, 0.5, 0.4285], ["N", 0.6667, 0.8333, 0.4285], ["N", 0.5, 0.0, 0.4285], ["N", 0.6667, 0.3333, 0.4285], ["N", 0.8333, 0.6667, 0.4285], ["N", 0.8333, 0.1667, 0.4285], ["Ga", 0.0, 0.5, 0.3858], ["Ga", 0.1667, 0.8333, 0.3858], ["Ga", 0.0, 0.0, 0.3858], ["Ga", 0.1667, 0.3333, 0.3858], ["Ga", 0.3333, 0.6667, 0.3858], ["Ga", 0.3333, 0.1667, 0.3858], ["Ga", 0.5, 0.5, 0.3858], ["Ga", 0.6667, 0.8333, 0.3858], ["Ga", 0.5, 0.0, 0.3858], ["Ga", 0.6667, 0.3333, 0.3858], ["Ga", 0.8333, 0.6667, 0.3858], ["Ga", 0.8333, 0.1667, 0.3858], ["N", 0.1667, 0.6667, 0.3718], ["N", 0.3333, 1.0, 0.3718], ["N", 0.1667, 0.1667, 0.3718], ["N", 0.3333, 0.5, 0.3718], ["N", 0.5, 0.8333, 0.3718], ["N", 0.5, 0.3333, 0.3718], ["N", 0.6667, 0.6667, 0.3718], ["N", 0.8333, 1.0, 0.3718], ["N", 0.6667, 0.1667, 0.3718], ["N", 0.8333, 0.5, 0.3718], ["N", 0.0, 0.8333, 0.3718], ["N", 1.0, 0.3333, 0.3718], ["H", 0.3333, 1.0, 0.3495], ["H", 0.1667, 0.1667, 0.3495], ["H", 0.3333, 0.5, 0.3495], ["H", 0.5, 0.8333, 0.3495], ["H", 0.6667, 0.6667, 0.3495], ["H", 0.6667, 0.1667, 0.3495], ["H", 0.8333, 0.5, 0.3495], ["H", 0.0, 0.8333, 0.3495], ["H", 1.0, 0.3333, 0.3495], ["Ga", 0.0015, 0.5022, 0.9997], ["Ga", 0.1663, 0.8387, 0.0], ["Ga", 0.9934, 0.0003, 0.9981], ["Ga", 0.1712, 0.3339, 0.0013], ["Ga", 0.3322, 0.6678, 0.9997], ["Ga", 0.3329, 0.1675, 0.9999], ["Ga", 0.5002, 0.503, 0.9994], ["Ga", 0.6613, 0.8298, 0.0016], ["Ga", 0.4981, 0.0002, 0.0007], ["Ga", 0.668, 0.3358, 0.9986], ["Ga", 0.8339, 0.6636, 0.9998], ["Ga", 0.8397, 0.1733, 0.0003], ["N", 0.1681, 0.6731, 0.0134], ["N", 0.3319, 0.0034, 0.0149], ["N", 0.163, 0.1615, 0.0132], ["N", 0.3352, 0.502, 0.0147], ["N", 0.497, 0.8346, 0.0149], ["N", 0.4986, 0.335, 0.0128], ["N", 0.6683, 0.664, 0.0142], ["N", 0.83, 0.9999, 0.0134], ["N", 0.669, 0.1684, 0.0127], ["N", 0.8337, 0.4997, 0.0147], ["N", 0.9977, 0.8364, 0.0128], ["N", 0.0055, 0.3364, 0.0149], ["Ga", 0.1671, 0.6675, 0.0562], ["Ga", 0.333, 0.0004, 0.057], ["Ga", 0.166, 0.1654, 0.0564], ["Ga", 0.3339, 0.5005, 0.0568], ["Ga", 0.499, 0.8333, 0.0569], ["Ga", 0.5002, 0.3339, 0.0561], ["Ga", 0.667, 0.6655, 0.0567], ["Ga", 0.8332, 0.0001, 0.0564], ["Ga", 0.6673, 0.1673, 0.056], ["Ga", 0.8335, 0.4999, 0.0566], ["Ga", 0.9996, 0.8339, 0.0561], ["Ga", 0.001, 0.3342, 0.0569], ["N", 0.0, 0.5, 0.0707], ["N", 0.1667, 0.8333, 0.0707], ["N", 0.0, 0.0, 0.0707], ["N", 0.1667, 0.3333, 0.0707], ["N", 0.3333, 0.6667, 0.0707], ["N", 0.3333, 0.1667, 0.0707], ["N", 0.5, 0.5, 0.0707], ["N", 0.6667, 0.8333, 0.0707], ["N", 0.5, 0.0, 0.0707], ["N", 0.6667, 0.3333, 0.0707], ["N", 0.8333, 0.6667, 0.0707], ["N", 0.8333, 0.1667, 0.0707], ["Ga", 0.0, 0.5, 0.1134], ["Ga", 0.1667, 0.8333, 0.1134], ["Ga", 0.0, 0.0, 0.1134], ["Ga", 0.1667, 0.3333, 0.1134], ["Ga", 0.3333, 0.6667, 0.1134], ["Ga", 0.3333, 0.1667, 0.1134], ["Ga", 0.5, 0.5, 0.1134], ["Ga", 0.6667, 0.8333, 0.1134], ["Ga", 0.5, 0.0, 0.1134], ["Ga", 0.6667, 0.3333, 0.1134], ["Ga", 0.8333, 0.6667, 0.1134], ["Ga", 0.8333, 0.1667, 0.1134], ["N", 0.1667, 0.6667, 0.1274], ["N", 0.3333, 1.0, 0.1274], ["N", 0.1667, 0.1667, 0.1274], ["N", 0.3333, 0.5, 0.1274], ["N", 0.5, 0.8333, 0.1274], ["N", 0.5, 0.3333, 0.1274], ["N", 0.6667, 0.6667, 0.1274], ["N", 0.8333, 1.0, 0.1274], ["N", 0.6667, 0.1667, 0.1274], ["N", 0.8333, 0.5, 0.1274], ["N", 0.0, 0.8333, 0.1274], ["N", 1.0, 0.3333, 0.1274], ["Ga", 0.1667, 0.6667, 0.1701], ["Ga", 0.3333, 1.0, 0.1701], ["Ga", 0.1667, 0.1667, 0.1701], ["Ga", 0.3333, 0.5, 0.1701], ["Ga", 0.5, 0.8333, 0.1701], ["Ga", 0.5, 0.3333, 0.1701], ["Ga", 0.6667, 0.6667, 0.1701], ["Ga", 0.8333, 1.0, 0.1701], ["Ga", 0.6667, 0.1667, 0.1701], ["Ga", 0.8333, 0.5, 0.1701], ["Ga", 0.0, 0.8333, 0.1701], ["Ga", 1.0, 0.3333, 0.1701], ["N", 0.0, 0.5, 0.1841], ["N", 0.1667, 0.8333, 0.1841], ["N", 0.0, 0.0, 0.1841], ["N", 0.1667, 0.3333, 0.1841], ["N", 0.3333, 0.6667, 0.1841], ["N", 0.3333, 0.1667, 0.1841], ["N", 0.5, 0.5, 0.1841], ["N", 0.6667, 0.8333, 0.1841], ["N", 0.5, 0.0, 0.1841], ["N", 0.6667, 0.3333, 0.1841], ["N", 0.8333, 0.6667, 0.1841], ["N", 0.8333, 0.1667, 0.1841], ["Ga", 0.0, 0.5, 0.2268], ["Ga", 0.1667, 0.8333, 0.2268], ["Ga", 0.0, 0.0, 0.2268], ["Ga", 0.1667, 0.3333, 0.2268], ["Ga", 0.3333, 0.6667, 0.2268], ["Ga", 0.3333, 0.1667, 0.2268], ["Ga", 0.5, 0.5, 0.2268], ["Ga", 0.6667, 0.8333, 0.2268], ["Ga", 0.5, 0.0, 0.2268], ["Ga", 0.6667, 0.3333, 0.2268], ["Ga", 0.8333, 0.6667, 0.2268], ["Ga", 0.8333, 0.1667, 0.2268], ["N", 0.1667, 0.6667, 0.2408], ["N", 0.3333, 1.0, 0.2408], ["N", 0.1667, 0.1667, 0.2408], ["N", 0.3333, 0.5, 0.2408], ["N", 0.5, 0.8333, 0.2408], ["N", 0.5, 0.3333, 0.2408], ["N", 0.6667, 0.6667, 0.2408], ["N", 0.8333, 1.0, 0.2408], ["N", 0.6667, 0.1667, 0.2408], ["N", 0.8333, 0.5, 0.2408], ["N", 0.0, 0.8333, 0.2408], ["N", 1.0, 0.3333, 0.2408], ["H", 0.3333, 1.0, 0.2631], ["H", 0.1667, 0.1667, 0.2631], ["H", 0.3333, 0.5, 0.2631], ["H", 0.5, 0.8333, 0.2631], ["H", 0.6667, 0.6667, 0.2631], ["H", 0.6667, 0.1667, 0.2631], ["H", 0.8333, 0.5, 0.2631], ["H", 0.0, 0.8333, 0.2631], ["H", 1.0, 0.3333, 0.2631], ["O", 0.9688, 0.0962, 0.7178], ["O", 0.4933, 0.533, 0.6578], ["O", 0.0679, 0.9209, 0.8916], ["Zr", 0.9135, 0.6685, 0.8012], ["O", 0.0868, 0.446, 0.8556], ["Zr", 0.8241, 0.3088, 0.8076], ["O", 0.2701, 0.9991, 0.836], ["O", 0.8643, 0.6622, 0.9595], ["Si", 0.3344, 0.0084, 0.9473], ["O", 0.952, 0.3982, 0.9058], ["O", 0.1738, 0.8883, 0.9593], ["O", 0.9516, 0.6586, 0.9046], ["Zr", 0.5258, 0.6617, 0.8244], ["O", 0.8149, 0.8039, 0.9077], ["Si", 0.0032, 0.5124, 0.6862], ["O", 0.3747, 0.7726, 0.8091], ["Si", 0.0822, 0.2306, 0.8099], ["O", 0.9996, 0.1845, 0.9126], ["Zr", 0.6573, 0.8521, 0.8908], ["O", 0.0879, 0.8062, 0.7842], ["Zr", 0.6016, 0.1058, 0.8568], ["O", 0.8137, 0.581, 0.8473], ["N", 0.9125, 0.1822, 0.8145], ["O", 0.8642, 0.4303, 0.7063], ["O", 0.1718, 0.8513, 0.6491], ["O", 0.4561, 0.9926, 0.9621], ["O", 0.1883, 0.3659, 0.7908], ["Zr", 0.3661, 0.0976, 0.7286], ["O", 0.3509, 0.4598, 0.7273], ["O", 0.6349, 0.8708, 0.8067], ["N", 0.0079, 0.4942, 0.9596], ["O", 0.7105, 0.2805, 0.7688], ["O", 0.2959, 0.6438, 0.6501], ["O", 0.8244, 0.0255, 0.8623], ["Zr", 0.3459, 0.3735, 0.7656], ["Zr", 0.1819, 0.6208, 0.8281], ["Zr", 0.954, 0.2313, 0.8681], ["O", 0.3733, 0.6982, 0.7007], ["O", 0.7417, 0.9976, 0.9228], ["O", 0.4946, 0.3123, 0.7523], ["Si", 0.1874, 0.1823, 0.6602], ["O", 0.3355, 0.9935, 0.9128], ["Zr", 0.5175, 0.2191, 0.7915], ["O", 0.9001, 0.1929, 0.9614], ["O", 0.512, 0.5712, 0.7817], ["O", 0.3539, 0.0352, 0.7688], ["Zr", 0.6042, 0.4063, 0.8636], ["Zr", 0.6809, 0.6632, 0.7546], ["O", 0.507, 0.691, 0.9131], ["Zr", 0.1894, 0.0046, 0.799], ["O", 0.3831, 0.9394, 0.7085], ["Zr", 0.8391, 0.9477, 0.8196], ["O", 0.805, 0.1417, 0.6535], ["N", 0.9791, 0.5182, 0.8085], ["Zr", 0.8859, 0.7664, 0.8688], ["Si", 0.491, 0.6672, 0.9475], ["O", 0.4717, 0.9711, 0.6516], ["N", 0.5689, 0.0745, 0.8132], ["Zr", 0.8427, 0.4812, 0.9354], ["Zr", 0.2963, 0.491, 0.6871], ["O", 0.5609, 0.2149, 0.7096], ["Zr", 0.8316, 0.0098, 0.6828], ["Zr", 0.7075, 0.3915, 0.7329], ["O", 0.1976, 0.322, 0.9612], ["Zr", 0.6249, 0.1389, 0.6746], ["O", 0.6205, 0.7458, 0.7218], ["Zr", 0.0796, 0.3878, 0.9367], ["N", 0.0306, 0.0291, 0.6556], ["O", 0.8384, 0.68, 0.6542], ["O", 0.2583, 0.2084, 0.8947], ["O", 0.9716, 0.8648, 0.8308], ["O", 0.5392, 0.9195, 0.8719], ["O", 0.6916, 0.8349, 0.6556], ["O", 0.2204, 0.237, 0.6945], ["O", 0.0518, 0.0772, 0.7979], ["O", 0.7363, 0.428, 0.895], ["O", 0.5184, 0.9185, 0.7635], ["Si", 0.8918, 0.078, 0.9374], ["O", 0.477, 0.4647, 0.8402], ["O", 0.3205, 0.1712, 0.6502], ["O", 0.7845, 0.5576, 0.7662], ["O", 0.8589, 0.8343, 0.6981], ["O", 0.1921, 0.3276, 0.6493], ["O", 0.0827, 0.6858, 0.6927], ["O", 0.4859, 0.5147, 0.9574], ["O", 0.4792, 0.4331, 0.8952], ["O", 0.1099, 0.4581, 0.6955], ["O", 0.9576, 0.9884, 0.9553], ["O", 0.3434, 0.2314, 0.7998], ["Zr", 0.3105, 0.4166, 0.868], ["O", 0.251, 0.4374, 0.9096], ["Zr", 0.3481, 0.3352, 0.9301], ["Zr", 0.0165, 0.8336, 0.6776], ["N", 0.6808, 0.0264, 0.7036], ["O", 0.6766, 0.5472, 0.7155], ["O", 0.6269, 0.7889, 0.9635], ["O", 0.6448, 0.3466, 0.8221], ["O", 0.3428, 0.161, 0.9572], ["Zr", 0.9355, 0.5032, 0.869], ["Si", 0.1201, 0.1178, 0.7187], ["Si", 0.5153, 0.9142, 0.7984], ["O", 0.3441, 0.6486, 0.9601], ["O", 0.6792, 0.3566, 0.9592], ["O", 0.1007, 0.6959, 0.8544], ["O", 0.803, 0.7878, 0.7863], ["N", 0.8049, 0.2804, 0.8549], ["N", 0.699, 0.759, 0.8517], ["Zr", 0.674, 0.6634, 0.6809], ["O", 0.972, 0.4914, 0.652], ["O", 0.3517, 0.5988, 0.8487], ["Zr", 0.2665, 0.0482, 0.878], ["O", 0.1442, 0.2492, 0.8445], ["Zr", 0.2974, 0.7983, 0.6738], ["Zr", 0.9783, 0.8234, 0.931], ["Zr", 0.5258, 0.8652, 0.7238], ["O", 0.2166, 0.1664, 0.7476], ["O", 0.4879, 0.1933, 0.8697], ["O", 0.1514, 0.989, 0.7093], ["O", 0.6536, 0.2995, 0.6515]]}, "definitions": "The barrier for holes is the channel's valence edge less the insulator's, and that for electrons is the insulator's conduction edge less the channel's. By our own rule, the glass's valence edge passes over one filled level for every 20 anions, which in oxides usually puts it 0.2 to 0.7 eV under the highest, and with nitrogen can put it further. Its conduction edge passes over up to as many empty levels that are spread over fewer than ten atoms.", "notes_on_the_results": {"known_limit": "Against 12 measured cases on GaN and SiC, ten of this method's conduction edges were within about 0.8 eV, as often high as low. MgO's was about 3 eV too low, and that of an oxide of Al and Ti 1.5 eV too high. So a change in the barrier for electrons between insulators was no better than predicting none. "}, "run_times": ["r²SCAN and HSE06 on the channel's crystal (4 atoms): 11 s on 16 vCPUs (Intel Xeon).", "melt, quench and vibrations of the glass with PET-MAD, 6 runs (102 atoms): 1,343 to 1,429 s each on 4 vCPUs (AMD EPYC).", "r²SCAN relaxation of the glass in the DFT code, 6 runs (102 atoms): 193 to 798 s each on 16 vCPUs (AMD EPYC, Intel Xeon).", "levels of the glass in the DFT code, once with HSE06 and twice with dielectric-dependent PBE0, 6 runs (102 atoms): 221 to 523 s each on 16 vCPUs (AMD EPYC, Intel Xeon).", "melt and quench of the insulator on the channel with PET-MAD, 10 runs (287 atoms): 958 to 1,944 s each on 16 vCPUs (AMD EPYC).", "r²SCAN relaxation of the stack in the DFT code, 10 runs (377 atoms): 375 to 683 s each on 16 vCPUs (AMD EPYC)."]}